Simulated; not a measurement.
{"formula": "CdCoP4O12", "space_group": "C2/c", "property": "electric field gradients and quadrupole couplings", "method": {"name": "r²SCAN+U (U = 2.3 eV on Co)", "program": "dft", "known_error": "In our tests on 74 crystals, none a known magnet or with a U, 83 quadrupole couplings lay typically 10% from the measured ones, but small ones can be far off, and in four salts with nearly degenerate d orbitals Fe's Mössbauer splittings were mostly 1.6 to 3 times too large."}, "notes": ["The gradients are for atoms at rest. Vzz is the tensor's principal value of largest size. A coupling is the size of eQVzz/h, for the isotope's tabulated quadrupole moment Q (Stone, IAEA, INDC(NDS)-0833, 2021). A site's number counts its element's sites in the structure's order.", "The gradients are those of the magnetic state, whose order, uneven filling of the orbitals or slight distortion can give a site a gradient or an asymmetry that the structure's symmetry forbids. Where it makes a site's atoms differ, the largest is given. An NQR line leaves out the hyperfine field of that order, which would split it.", "The remaining notes are on the crystal's structure and ground state.", "In our tests on oxides, the gap in r²SCAN with a U missed measured ones by 0.5 eV on average, and was about as often too wide as too narrow.", "r²SCAN+U can choose the wrong magnetic order, or give one to a crystal that really has none."], "caution": "Some of these results are doubtful; see the notes after them.", "structure": {"cell": {"a": 12.098, "b": 8.601, "c": 9.905, "beta": 118.34}, "sites": [["Cd", "4e", 0, 0.5485, 0.25], ["Co", "4c", 0.25, 0.25, 0], ["P", "8f", 0.0067, 0.225, 0.473], ["P", "8f", 0.1915, -0.0003, 0.6978], ["O", "8f", 0.0477, 0.3649, 0.4236], ["O", "8f", 0.0539, 0.2437, 0.9252], ["O", "8f", 0.0848, 0.124, 0.1742], ["O", "8f", 0.1251, 0.1122, 0.5531], ["O", "8f", 0.2094, 0.5855, 0.3243], ["O", "8f", 0.2301, 0.0821, 0.8433]], "relaxed_in": "r²SCAN+U (U = 2.3 eV on Co)", "starting_structure": "a calculated one from the Materials Project"}, "values": {"sites": {"Cd": {"Vzz_1e21_V_per_m2": 3.44, "asymmetry": 0.82}, "Co": {"Vzz_1e21_V_per_m2": -9.16, "asymmetry": 0.87, "Vzz_axis": "at 86° to its shortest bond (to O)", "isotope": "59Co", "quadrupole_coupling_size_MHz": 93.0, "highest_NQR_line_MHz": 18.3}, "P1": {"Vzz_1e21_V_per_m2": -7.15, "asymmetry": 0.55}, "P2": {"Vzz_1e21_V_per_m2": -6.87, "asymmetry": 0.68}, "O1": {"Vzz_1e21_V_per_m2": 9.31, "asymmetry": 0.19, "isotope": "17O", "quadrupole_coupling_size_MHz": 5.77, "highest_NQR_line_MHz": 1.72}, "O2": {"Vzz_1e21_V_per_m2": 8.59, "asymmetry": 0.49, "isotope": "17O", "quadrupole_coupling_size_MHz": 5.32, "highest_NQR_line_MHz": 1.53}, "O3": {"Vzz_1e21_V_per_m2": 13.5, "asymmetry": 0.4, "isotope": "17O", "quadrupole_coupling_size_MHz": 8.38, "highest_NQR_line_MHz": 2.44}, "O4": {"Vzz_1e21_V_per_m2": 14.2, "asymmetry": 0.23, "isotope": "17O", "quadrupole_coupling_size_MHz": 8.8, "highest_NQR_line_MHz": 2.61}, "O5": {"Vzz_1e21_V_per_m2": 9.25, "asymmetry": 0.53, "isotope": "17O", "quadrupole_coupling_size_MHz": 5.72, "highest_NQR_line_MHz": 1.64}, "O6": {"Vzz_1e21_V_per_m2": 9.78, "asymmetry": 0.02, "isotope": "17O", "quadrupole_coupling_size_MHz": 6.06, "highest_NQR_line_MHz": 1.82}}}, "ground_state": {"method": "r²SCAN+U", "program": "dft", "energy_above_hull_meV_per_atom": 0, "magnetic_order": "antiferromagnetic"}, "notes_on_the_results": {"notes": ["By Löwdin's projections, Co's d orbitals hold 7.19 electrons, and dxy + dx²−y² − (dxz + dyz)/2 − dz² is −0.38, with z along the axis of Vzz. These counts move charge from anions to cations, so they compare only between sites with like neighbours, and to about 0.03 electron. A positive imbalance makes Vzz more positive, but uneven p orbitals, which aren't counted, often outweigh it.", "Where the asymmetry is near 1, Vzz's sign and axis say little.", "The remaining notes are on the crystal's structure and ground state.", "The electrons with a U may settle in several states, and this is the lowest that a search found in this cell."]}, "run_times": {"this_property": ["r²SCAN+U single point with electric field gradients (36 atoms, 100 k-points, spin-polarised): 2.1 min on 16 vCPUs (Intel Xeon).", "r²SCAN+U single point (36 atoms, 100 k-points, spin-polarised): 63 s on 16 vCPUs (AMD EPYC).", "Together these used 51 vCPU-minutes."]}}